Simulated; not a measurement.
{"series": "Selective deposition: MoO₂Cl₂ [dichlorodioxomolybdenum], after each inhibitor, on two surfaces. The first is bare Mo(110), and the second is methylated amorphous SiO₂ (a model of SiOCH), with 2.8 Si–CH₃ and 1.4 OH per nm²", "what_changes": "the inhibitor", "about": "These values are gathered from the members' own records, and the series may have further members that aren't given here. A pair of members is compared in the methods that have both. The methods disagree on it if two put it in opposite orders, each by more than any stated margin, and it's otherwise too close to tell if one is within that margin. Signs are counted likewise. A percentage is null where the mean size is within the margin. Agreement between methods doesn't show that they're right.", "quantities": [{"quantity": "the inhibitor's binding energy on the first clean surface less that on the second, in eV, which is negative where the first binds it more strongly", "methods_and_checks": ["Plane-wave PAW DFT, on periodic slabs. Learned potentials quenched any glass and proposed the poses and paths, and r²SCAN+rVV10 refined the lowest, so it gives the structures, bond lengths and charges. The other functionals' energies are single points on those structures, with hybrids only where the slab has a gap. A lower pose or path may exist, and only a few sorts of first reaction were searched. This method's transition states missed our check against measurements: r²SCAN+rVV10 put 18 of 19, mostly of small molecules on silicon and metals, lower against the gas than experiments do, and was off by 0.38 eV on average (76% of their mean size, or 3.7 decades in a rate at 250 °C), and rev-vdW-DF2 by 0.30 eV (59%). A second check judged r²SCAN+rVV10's mean errors by pass marks that we fixed beforehand. Its measurements are mostly of small molecules, and its desorptions mostly of weakly bound ones, near 200 K. The 55 free-energy barriers to desorption from metals were 22% off, mostly too high, which passes, but is no better than guessing one value for all (rev-vdW-DF2 was 30% off, mostly too low, and misses). Without Au and Ag r²SCAN+rVV10's error is 32%, which would miss. The 31 on bare oxides and graphite were 18% off, which passes (rev-vdW-DF2 was 29% off, and misses). The 20 prefactors of desorption were 1.5 decades off, mostly too high, which only just passes, but is no better than guessing one value for all. The 16 free-energy barriers to a first reaction on metals were 26% off, mostly too low, which misses (rev-vdW-DF2 was 26% off, mostly too low, and misses). The 14 free-energy barriers to a layer's decomposition on metals were 51% off, mostly too high, which misses, and is no better than guessing one value for all (rev-vdW-DF2 was 50% off, and misses). The worst was four times too high, in a perfect layer that left its fragments no free site, and 3 more layers gave no value. The 10 chances that a precursor reacts at a collision were 4.2 decades off, too high in 8, which misses, and is no better than guessing one value for all (rev-vdW-DF2 was 4.0 decades off, too high in 8, and misses). About half of those references are our estimates from the dose that saturates a face, whereas the calculation is for its best site. The 12 chances that H₂ or CH₄ reacts at a collision with a metal were 1.6 decades off, too high in 12, which passes (rev-vdW-DF2 was 1.0 decades off, too high in 10, and passes). The 43 full layers' densities were 27% off, which misses. On metals the outcome was right for 42 of 43 molecules that react on heating, and 18 of 27 that leave whole, which misses. Another 5 of its slowest cases hadn't ended. No rate was checked for a precursor of Mo, Ru or Hf, on a native oxide, or for any precursor on a layer. These are calculated steps on ideal slabs, and no forecast of whether or where a film grows, even where the methods agree. A rule that we built on such steps called 22 of 50 published cases of selective deposition rightly (44%), where always saying “no selectivity” gets 25."], "members": [{"member": "AcOH [acetic acid]", "note": "Its binding on Mo(110) has these doubts. The bound molecule has a bond far longer than in the gas (C–O, by 20%), so it's only loosely called whole. Its binding on SiOCH has these doubts. The search for poses also met a reacted state (AcOH → C₂H₄O₂(CH₃)*, with what it took from the face in brackets) at about -1.0 eV in r²SCAN+rVV10, below the bound molecule and every product on the surface that is given. No path to it is given, so the molecule may be held more firmly than these values and rates suggest.", "r²SCAN+rVV10": -1.09, "rev-vdW-DF2": -0.9, "optB88-vdW": -0.77}, {"member": "BuPO₃H₂ [butylphosphonic acid]", "r²SCAN+rVV10": -0.72, "rev-vdW-DF2": -0.56, "optB88-vdW": -0.42}, {"member": "SiMe₂(NMe₂)₂ [bis(dimethylamino)dimethylsilane]", "note": "Its binding on Mo(110) has these doubts. The bound molecule comes within 3.0 Å of its periodic image, so its energy includes that contact.", "r²SCAN+rVV10": -0.92, "rev-vdW-DF2": -0.69, "optB88-vdW": -0.36}, {"member": "SiMe₃(NMe₂) [(dimethylamino)trimethylsilane]", "r²SCAN+rVV10": -0.49, "rev-vdW-DF2": -0.31, "optB88-vdW": -0.16}], "agreement": {"margin": 0.05, "all methods": {"on_each_member's_sign": {"agree": 4, "disagree": 0}, "on_each_pair's_order": {"agree": 5, "disagree": 1}}, "rev-vdW-DF2 against r²SCAN+rVV10": {"on_each_member's_sign": {"agree": 4, "disagree": 0}, "on_each_pair's_order": {"agree": 6, "disagree": 0}, "mean_difference": 0.19, "mean_absolute_difference_as_percent_of_the_mean_size": 23.6, "mean_absolute_difference_in_changes_between_members_as_percent_of_their_mean_size": 11.0}, "optB88-vdW against r²SCAN+rVV10": {"on_each_member's_sign": {"agree": 4, "disagree": 0}, "on_each_pair's_order": {"agree": 5, "disagree": 1}, "mean_difference": 0.378, "mean_absolute_difference_as_percent_of_the_mean_size": 46.9, "mean_absolute_difference_in_changes_between_members_as_percent_of_their_mean_size": 39.5}}}]}